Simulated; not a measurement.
{"formula": "SrPtBr6", "space_group": "C2/c", "property": "relaxed structure and formation energy", "method": {"name": "r²SCAN+rVV10", "program": "dft"}, "notes": ["The values with spin–orbit coupling rest on a further run, with no atom moved. All the others leave it out.", "The hull is built from a list of measured and predicted phases of these elements, in the same method. Most of those were relaxed by a learned potential and then loosely by DFT, which in a few left the potential's cell as it was.", "In our tests the cohesive energies of 22 transition metals missed by 0.4 eV per atom on average, and a compound carries its elements' errors in proportion.", "A label such as Br1 counts that element's sites, in the structure's order.", "The formation energy is relative to fcc Sr (ferromagnetic in r²SCAN+rVV10, unlike the real metal; the moments lower that metal by about 8 meV per Sr atom), fcc Pt and solid Br₂.", "Our list of phases has no other structure of this formula, so none was compared.", "In our tests on compounds of Rh, Ir, Pd, Pt or Au with oxygen or a halogen, the gap in r²SCAN+rVV10 was typically 30 to 50% narrower than HSE06's, which may itself be too wide."], "caution": "Some of these results are doubtful; see the notes after them.", "values": {"formation_energy_eV_per_atom": -1.132, "energy_above_hull_meV_per_atom": 0, "cohesive_energy_eV_per_atom": 3.25, "band_gap_eV": 1.59, "gap_is_direct": false, "least_direct_gap_eV": 1.65, "density_g_per_cm3": 5.4, "volume_Å3_per_atom": 29.29, "magnetic_order": "none", "formation_energy_with_spin_orbit_eV_per_atom": -1.129, "band_gap_with_spin_orbit_eV": 1.57, "least_direct_gap_with_spin_orbit_eV": 1.6, "dimensions_of_bonding": 3, "is_polar": false, "nearest_neighbours_Å": {"Pt–Br": 2.48, "Sr–Br": 3.13}, "neighbours": {"Sr": "10 Br at 3.13 to 3.52 Å", "Pt": "6 Br at 2.48 Å [PtBr₆ octahedron]", "Br1": "1 Pt at 2.48 Å and 1 Sr at 3.13 Å", "Br2": "1 Pt at 2.48 Å and 2 Sr at 3.35 and 3.52 Å", "Br3": "1 Pt at 2.48 Å and 2 Sr at 3.23 and 3.30 Å"}, "lowest_mixture_of_other_formulas": [{"formula": "PtBr4", "space_group": "Pbca", "share_of_atoms": 0.625, "formation_energy_eV_per_atom": -0.318, "structure_is_by_analogy": true}, {"formula": "SrBr2", "space_group": "P4/n", "share_of_atoms": 0.375, "formation_energy_eV_per_atom": -2.424, "structure_is_from": "the Materials Project"}], "energy_above_that_mixture_meV_per_atom": -25}, "structure": {"cell": {"a": 9.888, "b": 8.863, "c": 10.704, "beta": 87.5}, "sites": [["Sr", "4e", 0, 0.0352, 0.25], ["Pt", "4c", 0.25, 0.25, 0], ["Br", "8f", 0.0168, 0.3182, 0.0751], ["Br", "8f", 0.1867, 0.2772, 0.7792], ["Br", "8f", 0.1855, 0.0203, 0.4985]], "relaxed_in": "r²SCAN+rVV10", "before_relaxation": {"source": "a calculated one from the Alexandria database", "space_group": "C2/c", "cell": {"a": 11.277, "b": 8.58, "c": 10.83, "beta": 90.17}, "sites": [["Sr", "4e", 0, 0.013, 0.25], ["Pt", "4c", 0.25, 0.25, 0], ["Br", "8f", 0.0637, 0.3248, 0.1111], ["Br", "8f", 0.1497, 0.2958, 0.797], ["Br", "8f", 0.176, 0.0267, 0.4983]]}}, "notes_on_the_results": {"notes": ["DFT reaches this structure both by itself and after a learned potential has taken the relaxation's first steps. No distortion of lower symmetry was looked for, except any that an order of spins or orbitals brings, so the crystal may be unstable against one.", "The crystal's relaxation moved far from the starting structure.", "Through its 10 Br, Sr shares faces with 2 Pt, edges with 2 Sr and 2 Pt, and corners with 4 Sr. Through its 6 Br, Pt shares faces with 2 Sr, and edges with 2 Sr.", "No moments survive from a start with parallel spins.", "The band gap is indirect, from a point near k = (0.37, 0.03, 0.32) to the zone-boundary point k = (1, 0, 0). The least direct gap lies at the zone-boundary point k = (1, 0, 0). Here k is in the reciprocal axes of the conventional cell."], "on_the_method": {"known_error": "On compounds with a large volume per atom in our tests, it missed measured formation enthalpies by 0.06 eV per atom and volumes by 1.7% on average. Its competing phases and elements may have used any of our builds. Put on one zero, their energies agreed within 0.13 meV per atom in nine of ten, but about one magnetic run in fifty ended in another state."}}, "run_times": {"relaxation_and_ground_state": ["The learned potential PET-MAD, first guess at the structure, which DFT may not use (16 atoms): 13 s on 4 vCPUs (AMD EPYC).", "r²SCAN+rVV10 single point, 3 runs (16 atoms): from 10 s to 19 s (both of those: 24 k-points, spin-polarised) on 16 vCPUs (Intel Xeon), summing to 41 s.", "r²SCAN+rVV10 single point (16 atoms, 16 k-points): 10 s on 4 vCPUs (Intel Xeon).", "r²SCAN+rVV10 relaxation, 3 runs (16 atoms): from 4 s (16 k-points, 2 steps) to 11 s (16 k-points, 8 steps) on 16 vCPUs, summing to 26 s.", "r²SCAN+rVV10 single point with band energies, 3 runs (16 atoms, 24 k-points): from 10 s (bands at 42 k-points) to 15 s (bands at 34 k-points) on 16 vCPUs (Intel Xeon), summing to 35 s.", "r²SCAN+rVV10+SOC single point with band energies (16 atoms, 16 k-points, bands at 12 k-points): 29 s on 16 vCPUs (Intel Xeon).", "Together these used 36 vCPU-minutes."]}}